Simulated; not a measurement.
{"series": "H on the dangling bonds in a stack of La-doped HfO₂/SiO₂ on Si(001)", "what_changes": "the site", "about": "These values are gathered from the members' own records, and the series may have further members that aren't given here. A pair of members is compared in the methods that have both. The methods disagree on it if two put it in opposite orders, each by more than any stated margin, and it's otherwise too close to tell if one is within that margin. Signs are counted likewise. A percentage is null where the mean size is within the margin. Agreement between methods doesn't show that they're right.", "quantities": [{"quantity": "the binding energy against the free atoms or radicals, in eV, with the Fermi level at mid-gap in Si", "methods_and_checks": ["Plane-wave PAW DFT, with waves that fade out about a cutoff of 510 eV and end at 561, the one k-point (¼, ¼, ¼) and 0.01 eV of Gaussian smearing. The meta-GGA r²SCAN and the screened hybrid HSE06 each relaxed all the atoms, at a fixed lattice. The learned potential PET-MAD proposed the forms. Each defect is in its lowest held charge, and a group such as OH is whole unless a note says otherwise. A layer's band edges are calculated apart, in the same functional on a k-mesh, and lined up by the potential at its inner atoms. They are the bulk material's, and lack a thin layer's confinement, though a monolayer's are those of the lone sheet. A crystal's have r²SCAN's shift from spin–orbit coupling, which nothing else has, and a glass's lie in the tails of its bands. Against 10 measured activation energies of H₂'s reaction with dangling bonds and of the H's loss, with zero-point terms, HSE06 was 0.35 eV off on average (16% of their size). That missed our marks, but beat predicting no change between like cases. The others' mean misses were: HISS 0.36 eV (17%), r²SCAN 0.39 eV (18%). At the Si and Ge of a channel, its barriers counted from H₂ in the gas were on average 0.33 eV too low (21%), and its energies to free an H atom 0.48 eV too high (18%). Some of the measured barriers count from H₂ dissolved in the oxide, which could move that first error by 0.1 eV (6%) either way. Those are all in Si, SiGe, SiC or SiO₂, and no other material's, passivant's or step's energy was checked. r²SCAN's anharmonic X–H stretches were on average 2.6% from 12 measured ones, some of them on free surfaces. That failed our check, as it did no better between like cases than predicting no change. Against 10 measured levels of dangling bonds at Si and SiC under SiO₂, HSE06 was 0.58 eV off on average (28% of the gap). That failed our check, as it did no better between like cases than predicting no change. On Si its +1/0 levels were on average 0.31 eV too low (28%), and its 0/−1 levels 0.13 eV too high (12%). On SiC those of a C adatom over a second-layer C, which may not be the measured centre, were 2.01 eV too high (62%). Against 46 measured levels of main-group defects in bulk crystals, placed in the middle of such stacks' channels, HSE06 gave a value for 43, and was 0.13 eV off on average (7% of the gap). That missed our marks, but beat predicting no change between like cases. Against 24 measured levels of transition metals placed likewise, HSE06 was 0.18 eV off on average (13% of the gap). That passed our check. Against 9 measured levels in insulators, which are less surely assigned, HSE06 gave a value for 7, and was 0.54 eV off on average (8% of the insulator's calculated gap), mostly too low. That missed our marks, but beat predicting no change between like cases. Against 36 measured valence offsets at insulators, HSE06 was 0.73 eV off on average (36% of their size), mostly too low. That missed our marks, but beat predicting no change between like cases. HSE06's isotropic hyperfine couplings were a median of 22% from 9 measured ones. That missed our marks, but beat predicting no change between like cases."], "members": [{"member": "a dangling bond on Si, backed by two Si and one O, at H106, 0.5 Å into the Si from interface 1, the upper (001) face of Si under SiO₂", "HSE06": 3.64, "HISS": 3.71, "r²SCAN": 3.66}, {"member": "a dangling bond on Si, backed by two Si and one O, at H117, 0.4 Å into the Si from interface 4, the lower (001) face of Si under SiO₂", "HSE06": 3.65, "HISS": 3.71, "r²SCAN": 3.66}], "agreement": {"margin": 0.05, "all methods": {"on_each_member's_sign": {"agree": 2, "disagree": 0}, "on_each_pair's_order": {"agree": 0, "disagree": 0, "too_close_to_tell": 1}}, "HISS against HSE06": {"on_each_member's_sign": {"agree": 2, "disagree": 0}, "on_each_pair's_order": {"agree": 0, "disagree": 0, "too_close_to_tell": 1}, "mean_difference": 0.065, "mean_absolute_difference_as_percent_of_the_mean_size": 1.8, "mean_absolute_difference_in_changes_between_members_as_percent_of_their_mean_size": null}, "r²SCAN against HSE06": {"on_each_member's_sign": {"agree": 2, "disagree": 0}, "on_each_pair's_order": {"agree": 0, "disagree": 0, "too_close_to_tell": 1}, "mean_difference": 0.015, "mean_absolute_difference_as_percent_of_the_mean_size": 0.4, "mean_absolute_difference_in_changes_between_members_as_percent_of_their_mean_size": null}}}, {"quantity": "the energy that passivation takes up, in eV, with atoms exchanged with their elements and the Fermi level at mid-gap in Si", "methods_and_checks": ["Plane-wave PAW DFT, with waves that fade out about a cutoff of 510 eV and end at 561, the one k-point (¼, ¼, ¼) and 0.01 eV of Gaussian smearing. The meta-GGA r²SCAN and the screened hybrid HSE06 each relaxed all the atoms, at a fixed lattice. The learned potential PET-MAD proposed the forms. Each defect is in its lowest held charge, and a group such as OH is whole unless a note says otherwise. A layer's band edges are calculated apart, in the same functional on a k-mesh, and lined up by the potential at its inner atoms. They are the bulk material's, and lack a thin layer's confinement, though a monolayer's are those of the lone sheet. A crystal's have r²SCAN's shift from spin–orbit coupling, which nothing else has, and a glass's lie in the tails of its bands. Against 10 measured activation energies of H₂'s reaction with dangling bonds and of the H's loss, with zero-point terms, HSE06 was 0.35 eV off on average (16% of their size). That missed our marks, but beat predicting no change between like cases. The others' mean misses were: HISS 0.36 eV (17%), r²SCAN 0.39 eV (18%). At the Si and Ge of a channel, its barriers counted from H₂ in the gas were on average 0.33 eV too low (21%), and its energies to free an H atom 0.48 eV too high (18%). Some of the measured barriers count from H₂ dissolved in the oxide, which could move that first error by 0.1 eV (6%) either way. Those are all in Si, SiGe, SiC or SiO₂, and no other material's, passivant's or step's energy was checked. r²SCAN's anharmonic X–H stretches were on average 2.6% from 12 measured ones, some of them on free surfaces. That failed our check, as it did no better between like cases than predicting no change. Against 10 measured levels of dangling bonds at Si and SiC under SiO₂, HSE06 was 0.58 eV off on average (28% of the gap). That failed our check, as it did no better between like cases than predicting no change. On Si its +1/0 levels were on average 0.31 eV too low (28%), and its 0/−1 levels 0.13 eV too high (12%). On SiC those of a C adatom over a second-layer C, which may not be the measured centre, were 2.01 eV too high (62%). Against 46 measured levels of main-group defects in bulk crystals, placed in the middle of such stacks' channels, HSE06 gave a value for 43, and was 0.13 eV off on average (7% of the gap). That missed our marks, but beat predicting no change between like cases. Against 24 measured levels of transition metals placed likewise, HSE06 was 0.18 eV off on average (13% of the gap). That passed our check. Against 9 measured levels in insulators, which are less surely assigned, HSE06 gave a value for 7, and was 0.54 eV off on average (8% of the insulator's calculated gap), mostly too low. That missed our marks, but beat predicting no change between like cases. Against 36 measured valence offsets at insulators, HSE06 was 0.73 eV off on average (36% of their size), mostly too low. That missed our marks, but beat predicting no change between like cases. HSE06's isotropic hyperfine couplings were a median of 22% from 9 measured ones. That missed our marks, but beat predicting no change between like cases."], "members": [{"member": "a dangling bond on Si, backed by two Si and one O, at H106, 0.5 Å into the Si from interface 1, the upper (001) face of Si under SiO₂", "HSE06": -1.37, "HISS": -1.44, "r²SCAN": -1.32}, {"member": "a dangling bond on Si, backed by two Si and one O, at H117, 0.4 Å into the Si from interface 4, the lower (001) face of Si under SiO₂", "HSE06": -1.39, "HISS": -1.45, "r²SCAN": -1.33}], "agreement": {"margin": 0.05, "all methods": {"on_each_member's_sign": {"agree": 2, "disagree": 0}, "on_each_pair's_order": {"agree": 0, "disagree": 0, "too_close_to_tell": 1}}, "HISS against HSE06": {"on_each_member's_sign": {"agree": 2, "disagree": 0}, "on_each_pair's_order": {"agree": 0, "disagree": 0, "too_close_to_tell": 1}, "mean_difference": -0.065, "mean_absolute_difference_as_percent_of_the_mean_size": 4.7, "mean_absolute_difference_in_changes_between_members_as_percent_of_their_mean_size": null}, "r²SCAN against HSE06": {"on_each_member's_sign": {"agree": 2, "disagree": 0}, "on_each_pair's_order": {"agree": 0, "disagree": 0, "too_close_to_tell": 1}, "mean_difference": 0.055, "mean_absolute_difference_as_percent_of_the_mean_size": 4.0, "mean_absolute_difference_in_changes_between_members_as_percent_of_their_mean_size": null}}}]}